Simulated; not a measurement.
{"formula": "WSe2", "space_group": "P6_3/mmc", "property": "point defect", "of": {"defect": "B on Se's site"}, "method": {"name": "HSE06 supercell at one k-point, with the atoms relaxed from where r²SCAN+rVV10 left them after a search in PBEsol, and corrected for its size, with r²SCAN+rVV10's changes of energy in a larger supercell of 114 atoms", "program": "VASP 6.6.1, with our DFT code for the band gap and the permittivities, and pydefect 0.10.1 for the correction", "known_error": "This sort of defect wasn't checked systematically, but donors' levels deeper than 0.1 eV were 0.3 eV from measured ones on average, and anion vacancies' 0.5 eV; those tests had no larger supercell and no relaxation in the hybrid. This method failed a later check on impurities of many sorts, though it would have passed without the cases in Ge. It missed 11 of 52 measured levels, and we allowed at most a fifth. With each missed one put at a band edge, it was off by 17% of the gap on average, and a guess of mid-gap by 24%. That leaves out 54 more, which it hadn't settled or hadn't been run for. Of the 33 in hosts other than Ge it missed 2, and was off by 9%, against that guess's 24%."}, "notes": ["Charges from +1 to −3 were calculated, in a supercell of 54 atoms whose images lie 9.9 Å apart. There, at one mean-value k-point, away from Γ, VASP relaxed 16 defect structures with PBEsol, and then, with r²SCAN+rVV10, the best at each charge that the defect held. A relaxation stops, often at its first step in the second functional, once it is predicted to gain under 4 meV more in the first or 8 meV in the second, and that gain is counted. One that runs out of steps may have up to 50 meV left. The size correction (after Kumagai and Oba) uses a static permittivity of 6.4 to 14.6 by axis.", "Only the nearest neighbours are listed, so longer bonds may be left out.", "The remaining notes are on the crystal's structure and ground state.", "The gap in r²SCAN+rVV10 is typically 20 to 30% too narrow, by our tests."], "caution": "Some of these results are doubtful; see the notes after them.", "values": {"host_band_gap_eV": 1.52, "stable_charges": [0, -1], "transition_levels": [{"charges": "0/-1", "above_valence_band_eV": 0.25, "below_conduction_band_eV": 1.27}], "capture_of_a_carrier": {"charge_before": 0, "captures": "electron", "zero_phonon_line_eV": 1.27, "relaxation_energy_eV": 0.09, "mean_phonon_energy_meV": 49, "huang_rhys_factor": 1.9, "classical_barrier_to_nonradiative_capture_eV": 3.73, "emission_peak_if_radiative_eV": 1.18, "emission_width_at_300_K_eV": 0.18}}, "structure": {"cell": {"a": 3.3, "c": 13.149}, "sites": [["W", "2c", "1/3", "2/3", 0.25], ["Se", "4f", "1/3", "2/3", 0.6233]], "relaxed_in": "r²SCAN+rVV10", "starting_structure": "a measured one from the Crystallography Open Database"}, "ground_state": {"method": "r²SCAN+rVV10", "program": "our DFT code", "energy_above_hull_meV_per_atom": 0, "magnetic_order": "none"}, "notes_on_the_results": {"notes": ["VASP then relaxed the perfect cell and three of the defect's structures in HSE06, on the same lattice but without dispersion forces. The perfect cell's atoms moved by up to 0.02 Å, which gained 0.13 eV, and the defect's structures were given the same moves beforehand. The valence-band top is the perfect cell's highest level, moved by r²SCAN's step from its k-point to the true top. The gap of 1.52 eV is HSE06's by our DFT code on r²SCAN's structure, plus the 0.02 eV by which relaxing widened it at the cell's k-point. These values leave out spin–orbit coupling, which narrows the ground state's gap by 0.08 eV.", "With r²SCAN+rVV10, VASP also relaxed the states that are stable or nearly so in a larger supercell, of 114 atoms whose images lie 14.4 Å apart, and corrected them likewise. That changed their energies by +0.02 eV at 0 and −0.11 eV at −1. HSE06 wasn't run in that cell, and its energies at those charges are given the same changes. A still larger cell might move a level by up to as much again, either way.", "As the Fermi level rises through the gap, the defect's charge goes from 0 to −1. (0/−1) lies 0.25 eV above the valence-band top and 1.27 eV below the conduction-band bottom. No positive state was found to be stable in the gap (though the crossing (+1/0) lies only 0.14 eV inside the valence band).", "Counting from the valence-band top, the study from r²SCAN+rVV10's energies, in HSE06's gap of 1.50 eV on r²SCAN's structure, has (0/−1) at 0.26 eV.", "At a charge of −1, it has 3 W at 2.13 Å and 1 Se at 2.56 Å, where Se had 3 W at 2.52 Å, and lies 0.7 Å off the site. At a charge of 0, with one unpaired electron and 67% of the atoms' spin on three W, it has 3 W at 2.08 to 2.16 Å and 1 Se at 2.50 Å, where Se had 3 W at 2.52 Å, and lies 0.8 Å off the site.", "The defect's own relaxation in HSE06 gained 0.00 eV at +1, 0.00 eV at 0 and 0.00 eV at −1.", "At a charge of 0 the defect can capture an electron from the conduction-band bottom, which frees 1.27 eV. The atoms then move, by 1.5 amu^½ Å in mass-weighted distance, and give 0.09 eV to phonons, so the emission peaks at 1.18 eV. By the forces that set off that motion, the phonons' mean energy is 49 meV, and so the Huang–Rhys factor is 1.9. That makes the band 0.16 eV wide at half its height in the cold, and 0.18 eV at 300 K. The two states' parabolas cross 3.7 eV up, which is the classical barrier to capture without light. Any error in HSE06's gap passes into these energies. Stiff modes rule the phonons' mean energy, so the Huang–Rhys factor is a lower bound. In our one test, HSE06 put the emission of C in GaN 0.6 eV too low.", "The functionals r²SCAN+rVV10 and HSE06 agree that this defect can turn negative (an acceptor level), and that it is stable at a charge of 0 and −1. A level counts here however deep it is, and needn't dope the crystal. The one level that can be compared is (0/−1): r²SCAN+rVV10 and HSE06 put it 17% and 16% of the way up their gaps, and differ by 1% of the gap. These results aren't independent: the hybrid starts from r²SCAN+rVV10's structures and spins and tries no other charge, and r²SCAN+rVV10 takes HSE06's band edges. The defect wasn't calculated in DD-RSH-CAM.", "Across a series of dopants on Se's site in this crystal, r²SCAN+rVV10 and HSE06 mostly agree on the trend of the levels that both give as values. Among 6 dopants, 19 pairs of those levels have the same charges and lie at least 5% of the gap apart in some functional, and both put 18 of these pairs in the same order. That leaves out any level that one of them doesn't settle, on which they may agree less. On whether a dopant can turn positive, negative, both or neither anywhere in the gap, they agree for 8 of the 8 whose stable charges both give. DD-RSH-CAM has too few of those levels to be compared."]}, "run_times": {"this_property": ["Our DFT code, r²SCAN single point, 2 runs (6 atoms): 4 s (363 k-points) and 6 s (98 k-points) on 4 vCPUs.", "Our DFT code, r²SCAN single point with band energies, 3 runs (6 atoms): from 4 s (98 k-points, bands at 27 k-points) to 15 s (243 k-points, bands at 4 k-points) on 4 vCPUs, summing to 28 s.", "Our DFT code, HSE06 single point with band energies (6 atoms, 128 k-points, bands at 3 k-points): 21 s on 16 vCPUs (AMD EPYC).", "Our DFT code, r²SCAN DFPT Γ-point phonons, permittivity and Born charges with their ground state (6 atoms, 128 k-points, further k-points of its own for the field's response): 44 s on 4 vCPUs (AMD EPYC 9R45).", "pydefect, finite-size charge corrections, 25 runs: 1 to 4 s each on 4 vCPUs (AMD EPYC), summing to 55 s.", "Its runs, timed or not, include those on the perfect crystal, and the semilocal search for the defect's structures."]}}